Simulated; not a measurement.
{"formula": "Nb2RuPtSn2", "space_group": "I-42d", "property": "lattice thermal conductivity", "of": {"temperature_K": 600}, "method": {"name": "the phonons' Boltzmann equation with three-phonon, four-phonon and isotope scattering, and wave-like tunnelling between branches, on forces from r²SCAN", "program": "The DFT code, phono3py 4.13 and FourPhonon 1.3, with our own scripts for the force constants", "known_error": "In our test of r²SCAN near 300 K on 44 crystals that are bonded in three dimensions, it lay typically 13% above single crystals' measured values and 50% above polycrystals', and one in ten was off by a factor of 2."}, "notes": ["The crystal is taken as perfectly ordered, and any mixing of its elements on one kind of site, as in a solid solution, would usually lower the conductivity, and greatly if their masses differ widely.", "The conductivity is a mean over directions, for the perfect lattice as it is at 0 K, whether or not that survives to this temperature.", "The force constants were fitted to the forces in 118 randomly displaced supercells, with Born charges found by perturbation theory with r²SCAN.", "The strongest bonds set the cubic forces' share, which says little of a loosely held atom.", "The carriers' medians are weighted by the heat that each mode carries, and that of the free path needn't be the product of the other two. These medians follow whichever modes still carry the heat, so more scattering can raise them.", "Branches are counted from the lowest at each wavevector.", "The phonons' mesh has 810 wavevectors, and a listed mode's share of the heat is that of all its equivalent wavevectors together. The modes nearest Γ also stand for the longer waves that the mesh misses, so their shares, and those of the lowest frequencies, depend on the mesh.", "Tunnelling between branches is in the conductivity, and is left out of the shares of the heat and of the medians.", "Wavevectors q are in the reciprocal axes of the conventional cell.", "The values leave out spin–orbit coupling.", "The remaining notes are on the crystal's structure and ground state.", "In an intermetallic compound, boride, carbide or silicide of a transition metal, the gap in r²SCAN can be too wide as well as too narrow."], "values": {"conductivity_W_per_m_K": 5.7, "isotopically_pure_conductivity_W_per_m_K": 5.8, "conductivity_in_100_nm_grains_W_per_m_K": 3.7, "frequency_below_which_heat_is_carried_in_100_nm_grains_cm-1": {"50%": 66, "90%": 169}, "percent_of_heat_by_the_lowest_three_branches_in_100_nm_grains": 68, "lattice_thermal_diffusivity_mm2_per_s": 2.8, "isochoric_heat_capacity_MJ_per_m3_K": 2.05, "heat_carriers": {"median_free_path_nm": 46, "median_speed_km_per_s": 2.5, "median_lifetime_ps": 16, "percent_of_heat_capacity_that_carries_half_the_heat": 1.0}, "frequency_below_which_heat_is_carried_cm-1": {"50%": 54, "90%": 139}, "percent_of_heat_by_frequency_cm-1": {"0 to 20": 7, "20 to 40": 24, "40 to 60": 25, "60 to 80": 19, "80 to 100": 8, "100 to 120": 4, "120 to 140": 4, "140 to 160": 2, "160 to 180": 3, "over 180": 5}, "percent_of_heat_by_branch": {"1": 27, "2": 24, "3": 28, "4": 2, "5": 1, "6": 1, "7 to 36": 18}, "modes_that_carry_the_most_heat": [{"branch": 3, "at": "q = (1/9, 0, 0)", "equivalent_wavevectors": 4, "frequency_cm-1": 30, "speed_km_per_s": 5.0, "lifetime_ps": 61, "percent_of_heat": 4.7}, {"branch": 3, "at": "q = (1/9, 0, 1/5)", "equivalent_wavevectors": 8, "frequency_cm-1": 41, "speed_km_per_s": 5.0, "lifetime_ps": 30, "percent_of_heat": 3.7}, {"branch": 3, "at": "q = (0, 0, 1/5)", "equivalent_wavevectors": 2, "frequency_cm-1": 27, "speed_km_per_s": 5.0, "lifetime_ps": 76, "percent_of_heat": 2.5}, {"branch": 3, "at": "q = (1/9, 1/9, 1/5)", "equivalent_wavevectors": 8, "frequency_cm-1": 51, "speed_km_per_s": 4.9, "lifetime_ps": 23, "percent_of_heat": 2.4}, {"branch": 1, "at": "q = (1/9, 0, 0)", "equivalent_wavevectors": 4, "frequency_cm-1": 16, "speed_km_per_s": 2.7, "lifetime_ps": 110, "percent_of_heat": 2.3}, {"branch": 2, "at": "q = (1/9, 0, 0)", "equivalent_wavevectors": 4, "frequency_cm-1": 16, "speed_km_per_s": 2.6, "lifetime_ps": 98, "percent_of_heat": 2.1}, {"branch": 2, "at": "q = (1/9, 0, 1/5)", "equivalent_wavevectors": 8, "frequency_cm-1": 22, "speed_km_per_s": 2.7, "lifetime_ps": 58, "percent_of_heat": 2.0}, {"branch": 3, "at": "q = (1/9, 1/9, 0)", "equivalent_wavevectors": 4, "frequency_cm-1": 43, "speed_km_per_s": 4.9, "lifetime_ps": 31, "percent_of_heat": 1.9}], "heat_capacity_weighted_anharmonic_linewidth_percent_of_frequency": 0.99, "cubic_forces_at_classical_thermal_displacements_percent_of_harmonic": 18, "four_phonon_percent_of_heat_carrying_phonons_scattering": 6, "tunnelling_percent_of_conductivity": 5}, "structure": {"cell": {"a": 6.215, "c": 12.394}, "sites": [["Nb", "8d", 0.241, 0.25, 0.125], ["Ru", "4a", 0, 0, 0], ["Pt", "4b", 0, 0, 0.5], ["Sn", "8d", 0.7531, 0.25, 0.125]], "relaxed_in": "r²SCAN", "starting_structure": "a calculated one from the Open Quantum Materials Database"}, "ground_state": {"method": "r²SCAN", "program": "dft", "energy_above_hull_meV_per_atom": 0, "magnetic_order": "none"}, "notes_on_the_results": {"notes": ["The conductivity is the same in every direction, to within 0.1%.", "The conductivity would be 6% higher without four-phonon scattering, and unchanged in the relaxation-time approximation.", "Our own correction for the longest sound waves, which phono3py's mesh samples poorly, gives 11% of the conductivity.", "The grains' walls are taken to scatter every phonon. The conductivity in grains includes 0.26 W/(m K) of tunnelling, which was calculated again with the walls' scattering added to the modes' widths.", "Tunnelling isn't calculated again for the mean values without four-phonon scattering and with one isotope of each element, but is held at 0.26 W/(m K).", "By the fitted force constants, the lowest optical mode at Γ is 96 cm⁻¹, moving the atoms mostly perpendicular to c, with 44% of its kinetic energy on Pt and 43% on Sn; and the lowest mode of the waves that double the cell, at the zone-boundary point q = (0, 0, 1), is 65 cm⁻¹, moving the atoms mostly perpendicular to c, with 37% of its kinetic energy on Sn, 32% on Pt, 18% on Nb and 12% on Ru. A mode can be low because its atoms are heavy, so these shares needn't show which atom is held most loosely.", "A separate calculation of its harmonic spectrum, by frozen waves, found no imaginary mode at its own wavevectors."]}, "run_times": {"this_property": ["Drawing of randomly displaced supercells: 2 s on 4 vCPUs (AMD EPYC).", "r²SCAN single point, 112 runs: from 11 s (36 atoms, 12 k-points) to 38 s (60 atoms, 9 k-points) on 16 vCPUs (AMD EPYC), summing to 39 min.", "r²SCAN single point, 10 runs (36 atoms, 9 k-points): 27 to 59 s each on 4 vCPUs (AMD EPYC), summing to 6.3 min.", "r²SCAN DFPT permittivity and Born charges with their ground state (12 atoms, 144 k-points, 9×9×9 k-mesh for the density and further k-points of its own for the field's response): 1.9 min on 16 vCPUs (AMD EPYC).", "phono3py and FourPhonon, phonon Boltzmann transport with three-phonon scattering and randomly sampled four-phonon processes, after a fit of force constants to given forces (12 atoms, 810 three-phonon q-points): 3.9 min on 16 vCPUs (AMD EPYC).", "Together these used 12 vCPU-hours."]}}